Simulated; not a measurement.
{"title": "On fluorinated wurtzite ZnO(10-10), with 11.9 F per nm², Al(C₂H₅)₃ hands one C₂H₅ to one Zn atom, and leaves with one of the surface's halogen atoms", "sort": "barrier of a ligand exchange", "process": "A model of a step in thermal atomic layer etching. Materials and reagents are varied systematically, so this pair needn't be a known or workable etch.", "equation": "F* + Al(C₂H₅)₃ → C₂H₅* + AlF(C₂H₅)₂", "notation": "A star marks what is bound to the surface. Each gas is the one written molecule, though some would condense or form dimers, as those of Al and Ga do strongly.", "surface": "fluorinated wurtzite ZnO(10-10), with 11.9 F per nm². The reacting atom is one of the top Zn atoms, chosen for its bonds to F. It starts with 4 F and 1 O as neighbours, of which no F is terminal. Only paths that hand the ligand to that atom were searched.", "series": [{"series": "On fluorides and fluorinated surfaces, Al(C₂H₅)₃ hands one C₂H₅ to a metal atom, and leaves with one of the surface's halogen atoms", "what_changes": "the surface", "here": "fluorinated wurtzite ZnO(10-10), with 11.9 F per nm²"}, {"series": "On fluorinated wurtzite ZnO(10-10), with 11.9 F per nm², AlL₃ hands one L to one Zn atom, and leaves with one of the surface's halogen atoms", "what_changes": "the ligand L", "here": "C₂H₅"}], "method": {"slab": "The slab was cut from the bulk crystal, with 4 bilayers, of which the lowest 2 are held. Some of the top layer's O were each exchanged for two F, at places that were sought with the learned potential PET-MAD and ranked in r²SCAN+rVV10. That layer is an oxyfluoride, with about a quarter of the F below the surface. Its back has the same ending, which is held too. For this record DFT relaxed all but the 72 held atoms of the slab's 144 (Zn₆₄O₄₈F₃₂), in a periodic cell of 12.23 by 12.23 Å at 116° (1.34 nm²) that is 30 Å high.", "dft": "Plane-wave PAW DFT, with a cutoff of 570 eV (around which the plane waves fade out), the Γ point alone, Gaussian smearing of 0.02 eV and a dipole correction. Each gas is one molecule in a box, at the same cutoff. Structures were converged on r²SCAN+rVV10's own forces, to 0.03 eV/Å unless a doubt says otherwise, by our optimiser, in which a learned potential only chooses the next point. Each energy is then a single point with a search for lower electronic states, magnetic ones included. The values in HSE06-D3(BJ), rev-vdW-DF2 and RPBE are such single points on r²SCAN+rVV10's structures, and not those methods' own minima or saddles. RPBE has no dispersion term, so can put a state that dispersion binds, as it does a large adsorbed molecule, far too high.", "search": "Paths were searched with the potential PET-MAD (PET-MAD-S 1.6, learned from r²SCAN without spin), with D3(BJ) added. From 48 choices of reacting atoms it relaxed 224 poses with the bonds half made, tried to climb from 44 of them to saddles, and drove the bonds from 20 other starts, and found 20 paths, repeats included. The choices were of these sorts: Al goes to a bridging F of the same Zn atom; Al goes to a bridging F that isn't bonded to that Zn atom. 6 of the lowest paths were then tried in DFT. The record gives one that runs downhill from the gas if there is one, and otherwise the lowest, preferring those without side reactions. Each saddle has a negative curvature in DFT, and was followed down on both sides. A lower path, or another reaction altogether, may exist. Any barrier between the gas and the path's start wasn't searched for in DFT. Where a path's products lie above its saddle, it was ranked mostly by their energy in the potential. The potential also searched for deeper bound states, from about 30 starts in which the ligand had already passed. DFT relaxed the adsorbed complex from a given start, which came from a separate calculation of this gas's adsorption anywhere on this face.", "zero_point_terms": "They are harmonic, from the vibrations of 17 atoms at and around the reacting bonds, with all the others held. None is given for a value whose free molecule isn't wholly among those atoms.", "warnings": "The optimiser's points go through the program's interface for dynamics, which can warn of a trajectory's energy whenever the search jumps to an unrelated structure. A real change of electronic state at a given structure shows against its single point, and is then listed as a doubt."}, "known_errors": ["This sort missed our check against the temperatures at which chlorosilanes begin to exchange Cl for F on fluoride powders, which tests only an order. Over 14 cases, the path's highest point over the free reagent in r²SCAN+rVV10 put 16 of 22 like pairs (73%) in the measured order, where the mark was 75% and chance gives 50%. No other reagent or sort of surface was tested. Si(CH₃)₄, which doesn't react, lay above SiCl₄ on 5 of the 5 fluorides that have both values, where the mark was 5 of 6. No single step's measured barrier was found.", "A search with twice the effort and another seed led DFT to a highest saddle or a product over 0.1 eV lower in 8 of 28 repeated cases (by up to 1.19 eV), and to another sort of outcome in 3. On bare oxides alone, it found a lower one in 4 of 7. A finer k-mesh changed 14 cases' energies by 0.003 eV on average (0.4% of their mean size), and by at most 0.01.", "Molecules and crystals passed our check of the changes between like cases, against measured or tabulated enthalpies, which include the vibrations that these energies lack. r²SCAN+rVV10's mean errors, with their shares of the enthalpies' mean size, were 0.17 eV (5%) for 19 sublimations of halides, 0.10 eV (9%) for 13 gaseous dimers and adducts, 0.31 eV (33%) for 9 gas reactions that each exchange two to four F for Cl (half of it from InF₃ alone) and 0.33 eV (35%) for 4 reactions that form gaseous acetylacetonates. In the first two groups its values mostly lie above the enthalpies. On r²SCAN+rVV10's structures the four shares were 4, 8, 50 and 52% in HSE06-D3(BJ); 11, 10, 39 and 46% in rev-vdW-DF2; 43, 42, 41 and 53% in RPBE; 4, 5, 35 and 24% in ωB97M-V.", "Energies are electronic ones, extrapolated to no smearing, with no zero-point, thermal or entropy terms and no spin–orbit coupling. They hold for this slab and coverage, and the slab's size wasn't varied for this case."], "doubts": ["Some of these results are doubtful; see the notes after them."], "reacting_bonds": {"site_and_mechanism": "Al goes to a bridging F of the same Zn atom", "bonds_to_form": ["C146–Zn131", "Al145–F139"], "bonds_to_break": ["Al145–C146"], "bonds_free_to_break_or_stay": ["F139–Zn131", "F139–Zn136"]}, "outcome": "One saddle was found on the path. This path's largest rise is from the path's end to the products apart. Off this path, a larger rise is the leaving molecule's desorption (with any later settling of the surface), after the exchange, from the most strongly bound state that a separate search found.", "values": [{"quantity": "barrier", "definition": "The energy of the saddle less that of the adsorbed complex. The path itself starts 0.50 eV above the latter, and no barrier between those two was calculated.", "eV": {"r²SCAN+rVV10": 0.61, "HSE06-D3(BJ)": 0.6, "rev-vdW-DF2": 0.54, "RPBE": 0.62}, "agreement": "The slab's 3 methods with dispersion span 0.07 eV, or 11% of r²SCAN+rVV10's value.", "zero_point_term_to_add_eV": {"r²SCAN+rVV10": 0.0}}, {"quantity": "saddle's energy from the gas", "definition": "The energy of the saddle less that of the reactants apart. It's negative where the saddle lies below the gas's level.", "eV": {"r²SCAN+rVV10": -1.28, "HSE06-D3(BJ)": -1.18, "rev-vdW-DF2": -1.09, "RPBE": 0.17}, "agreement": "The slab's 3 methods with dispersion agree on the sign, and span 0.19 eV, or 15% of r²SCAN+rVV10's value. RPBE, without dispersion, has the opposite sign to r²SCAN+rVV10."}, {"quantity": "reverse barrier", "definition": "The energy of the saddle less that of the path's end.", "eV": {"r²SCAN+rVV10": 1.1, "HSE06-D3(BJ)": 1.04, "rev-vdW-DF2": 1.0, "RPBE": 0.87}, "agreement": "The slab's 3 methods with dispersion span 0.10 eV, or 9% of r²SCAN+rVV10's value.", "zero_point_term_to_add_eV": {"r²SCAN+rVV10": -0.03}}, {"quantity": "largest rise", "definition": "Each method's own largest rise from one state to a later one, between the reactants and the products, among the path's states that it calculated. In r²SCAN+rVV10 it's from the path's end to the products apart.", "eV": {"r²SCAN+rVV10": 1.82, "HSE06-D3(BJ)": 1.71, "rev-vdW-DF2": 1.46, "RPBE": 0.62}, "agreement": "The slab's 3 methods with dispersion span 0.36 eV, or 20% of r²SCAN+rVV10's value."}, {"quantity": "adsorption energy", "definition": "The energy of the adsorbed complex less that of the reactants apart. It's negative where the gas binds. That state is a chemically bound adduct, with Al145–F144 formed.", "eV": {"r²SCAN+rVV10": -1.88, "HSE06-D3(BJ)": -1.78, "rev-vdW-DF2": -1.63, "RPBE": -0.45}, "agreement": "The slab's 3 methods with dispersion agree on the sign, and span 0.25 eV, or 13% of r²SCAN+rVV10's value. RPBE, without dispersion, has the same sign as r²SCAN+rVV10."}, {"quantity": "reaction energy", "definition": "The energy of the products apart less that of the reactants apart. It's negative where the step releases energy. The surface after was relaxed from this path's end, and may not be in its lowest form.", "eV": {"r²SCAN+rVV10": -0.56, "HSE06-D3(BJ)": -0.5, "rev-vdW-DF2": -0.64, "RPBE": -0.32}, "agreement": "The slab's 3 methods with dispersion agree on the sign, and span 0.14 eV, or 25% of r²SCAN+rVV10's value. RPBE, without dispersion, has the same sign as r²SCAN+rVV10."}, {"quantity": "reaction energy before anything leaves", "definition": "The energy of the path's end less that of the reactants apart.", "eV": {"HSE06-D3(BJ)": -2.22, "rev-vdW-DF2": -2.09, "RPBE": -0.7}}, {"quantity": "desorption energy of what leaves", "definition": "The energy of the products apart less that of the path's end. It includes the surface's relaxation afterwards, and no barrier to it was searched for.", "eV": {"r²SCAN+rVV10": 1.82, "HSE06-D3(BJ)": 1.71, "rev-vdW-DF2": 1.46, "RPBE": 0.38}, "agreement": "The slab's 3 methods with dispersion agree on the sign, and span 0.36 eV, or 20% of r²SCAN+rVV10's value. RPBE, without dispersion, has the same sign as r²SCAN+rVV10."}, {"quantity": "reaction energy once the surface has settled", "definition": "The same equation's energy, with the surface after in the lowest form that a separate search found for the ligand on that atom. It was relaxed by DFT, at a cutoff of 570 eV throughout, and no path to it was calculated. This record's doubts don't cover that form. In that form the metal atom has moved by 4.5 Å, and the value includes that. In that form, 1 of the surface's own O has changed site. That state's energy includes this, on which the methods can differ much.", "eV": {"r²SCAN+rVV10": -0.93, "rev-vdW-DF2": -1.02, "RPBE": -0.99, "HSE06-D3(BJ)": -0.82}, "agreement": "The slab's 3 methods with dispersion agree on the sign, and span 0.20 eV, or 22% of r²SCAN+rVV10's value. RPBE, without dispersion, has the same sign as r²SCAN+rVV10."}, {"quantity": "energy of the deepest bound state that a separate search found", "definition": "From the reactants apart. The potential proposed it, and DFT relaxed it. The way into it wasn't calculated. In it the exchange is done, and the molecule that is to leave is still adsorbed. It has the bonds Zn114–F139 2.31, Zn129–F139 2.16, Zn131–C146 1.98, Zn136–C146 2.41, F139–Al145 1.78, F141–Al145 1.84, Al145–C153 1.96 and Al145–C160 1.95 Å.", "eV": {"r²SCAN+rVV10": -2.62, "HSE06-D3(BJ)": -2.43, "rev-vdW-DF2": -2.21, "RPBE": -0.57}, "agreement": "The slab's 3 methods with dispersion agree on the sign, and span 0.41 eV, or 16% of r²SCAN+rVV10's value. RPBE, without dispersion, has the same sign as r²SCAN+rVV10."}, {"quantity": "rise from that state", "definition": "The energy of the leaving gas and the surface that this state leaves (which is lower than the surface after the step), less that state's. It is the leaving molecule's desorption (with any later settling of the surface), after the exchange, from the most strongly bound state that a separate search found. It matters only if the molecule reaches that state. The other values count from the path's own states.", "eV": {"r²SCAN+rVV10": 1.98, "HSE06-D3(BJ)": 1.8, "rev-vdW-DF2": 1.49, "RPBE": 0.12}, "agreement": "The slab's 3 methods with dispersion span 0.49 eV, or 25% of r²SCAN+rVV10's value."}], "notes": ["The bond Al145–F139 is already made at the path's start, so the reagent is chemically bound there, and any barrier to that bond's forming is unknown.", "No rate is given, since the barrier or the vibrations that were calculated don't support one."], "states": {"about": "All of these are r²SCAN+rVV10's, unless a key names another method. An atom's number is its place in the cell, and a bonded neighbour is any atom within about 1.3 times the sum of the covalent radii, which at a saddle can be a mere contact. Energies count from the surface before the step, with any arriving gas far away. An imaginary wavenumber is from DFT's curvature along a direction that the optimiser's model gave, so its size is a lower limit. Stiff vibrations are the harmonic ones above 1300 cm⁻¹, of the atoms around the reacting bonds alone. A slab's gap and edges are those of the whole thin slab at its k-points, surface states and underside included, so they aren't the material's own. Where a molecule has no bound empty level, its LUMO is a state of its box. The dipole is the whole cell's, and is positive where its positive end is on top.", "in_order": [{"state": "the surface before the step", "is": "a minimum", "lengths_Å": {"F139–Zn131": 1.92, "F139–Zn136": 1.95}, "bonded_neighbours_Å": {"Zn131": "F139 1.92, F144 1.94, F122 2.08, F107 2.23, O117 2.01", "Zn136": "O128 1.90, O120 2.09, F141 1.94, F139 1.95", "F139": "Zn131 1.92, Zn136 1.95"}, "bader_charges_e": {"Zn131": 1.46, "Zn136": 1.41, "F139": -0.74}, "gap_eV": {"r²SCAN+rVV10": 1.79, "HSE06-D3(BJ)": 3.08}, "band_edges_from_the_vacuum_eV": {"r²SCAN+rVV10": {"highest_filled": -7.93, "lowest_empty": -6.14}, "HSE06-D3(BJ)": {"highest_filled": -8.88, "lowest_empty": -5.8}}, "dipole_e_Å": -0.04}, {"state": "the arriving gas", "is": "a molecule of AlC₆H₁₅", "lengths_Å": {"Al145–C146": 1.96}, "stiff_vibrations_per_cm": [1432, 2977, 3009], "bonded_neighbours_Å": {"Al145": "C160 1.96, C146 1.96, C153 1.96", "C146": "H149 1.10, H148 1.10, C147 1.53, Al145 1.96"}, "bader_charges_e": {"Al145": 2.32, "C146": -0.7}, "homo_lumo_gap_eV": {"r²SCAN+rVV10": 5.06, "HSE06-D3(BJ)": 5.73}}, {"state": "the adsorbed complex", "is": "a minimum off the path, the lowest that was found with the gas whole, which may lie at another site", "energy_eV": -1.88, "lengths_Å": {"Al145–C146": 1.95, "Al145–F144": 1.79, "C153–Zn133": 2.01}, "stiff_vibrations_per_cm": [1443, 2992, 3035], "bonded_neighbours_Å": {"Zn133": "O125 1.89, F138 1.97, F144 2.28, C153 2.01", "F144": "Al145 1.79, Zn131 2.11, Zn133 2.28", "Al145": "F144 1.79, C146 1.95, C160 1.96, C153 2.31, H156 2.01", "C146": "H148 1.10, H149 1.10, C147 1.54, Al145 1.95", "C153": "H155 1.10, H156 1.11, C154 1.54, Zn133 2.01, Al145 2.31"}, "bader_charges_e": {"Zn133": 1.22, "F144": -0.88, "Al145": 2.4, "C146": -0.71, "C153": -0.54, "sum over the atoms from the gas": 0.42}, "gap_eV": {"r²SCAN+rVV10": 0.92, "HSE06-D3(BJ)": 1.89}, "dipole_e_Å": 0.66, "other_bonds_since_the_reactants": "O125–Zn135, Zn133–C153, F144–Al145 and Al145–H156 formed, and O117–Zn133 parted"}, {"state": "the path's start", "is": "a minimum", "energy_eV": -1.38, "lengths_Å": {"C146–Zn131": 2.02, "Al145–F139": 1.78, "Al145–C146": 2.26, "F139–Zn131": 2.54, "F139–Zn136": 1.98}, "other_bonds_since_the_reactants": "F107–Zn131 and F122–Zn131 parted"}, {"state": "the saddle", "is": "a saddle", "energy_eV": -1.28, "lengths_Å": {"C146–Zn131": 1.96, "Al145–F139": 1.74, "Al145–C146": 2.76, "F139–Zn131": 2.84, "F139–Zn136": 1.96}, "angles_deg": {"Al145–C146–Zn131": 92, "F139–Zn131–C146": 74, "C146–Al145–F139": 80, "Zn131–F139–Al145": 95, "Zn136–F139–Al145": 129}, "imaginary_wavenumber_per_cm": 50, "stiff_vibrations_per_cm": [1482, 2970, 3051], "bonded_neighbours_Å": {"Zn131": "F144 1.92, C146 1.96, O117 2.04", "Zn136": "O128 1.88, O120 2.00, F139 1.96, F141 2.00", "F139": "Al145 1.74, Zn136 1.96", "Al145": "F139 1.74, C160 1.95, C153 1.95", "C146": "H149 1.09, H148 1.10, C147 1.53, Zn131 1.96"}, "bader_charges_e": {"Zn131": 1.07, "Zn136": 1.4, "F139": -0.88, "C146": -0.35}, "gap_eV": {"r²SCAN+rVV10": 0.94, "HSE06-D3(BJ)": 1.85}, "dipole_e_Å": 0.45, "other_bonds_since_the_reactants": "F107–Zn131 and F122–Zn131 parted"}, {"state": "the path's end", "is": "a minimum", "lengths_Å": {"C146–Zn131": 1.95, "Al145–F139": 1.79, "Al145–C146": 4.29, "F139–Zn131": 3.64, "F139–Zn136": 1.9}, "stiff_vibrations_per_cm": [1446, 3021, 3094], "bonded_neighbours_Å": {"Zn131": "F144 1.93, C146 1.95, O117 2.03", "Zn136": "O128 1.86, O120 1.97, F139 1.90, F107 2.13", "F139": "Al145 1.79, Zn136 1.90", "Al145": "F139 1.79, F141 1.80, C153 1.95, C160 1.95", "C146": "H148 1.09, H149 1.10, C147 1.53, Zn131 1.95"}, "bader_charges_e": {"Zn131": 1.0, "Zn136": 1.38, "F139": -0.84, "Al145": 2.45, "C146": -0.27}, "gap_eV": {"r²SCAN+rVV10": 0.18, "HSE06-D3(BJ)": 1.06}, "dipole_e_Å": 0.06, "other_bonds_since_the_reactants": "F107–Zn136 and F141–Al145 formed, and F107–Zn131, F122–Zn131 and Zn136–F141 parted"}, {"state": "the surface after the step", "is": "a minimum", "lengths_Å": {"C146–Zn131": 1.96}, "stiff_vibrations_per_cm": [1477, 2753, 3008], "bonded_neighbours_Å": {"Zn131": "C146 1.96, O117 1.98, F144 1.98", "Zn136": "O128 1.88, O120 2.05, H148 1.92, F141 1.95, F107 2.23", "C146": "H149 1.10, H148 1.12, C147 1.53, Zn131 1.96"}, "bader_charges_e": {"Zn131": 1.12, "Zn136": 1.37, "C146": -0.29}, "gap_eV": {"r²SCAN+rVV10": 1.37, "HSE06-D3(BJ)": 2.27}, "band_edges_from_the_vacuum_eV": {"r²SCAN+rVV10": {"highest_filled": -7.31, "lowest_empty": -5.94}, "HSE06-D3(BJ)": {"highest_filled": -7.91, "lowest_empty": -5.64}}, "dipole_e_Å": 0.1, "other_bonds_since_the_reactants": "F107–Zn136 and Zn136–H148 formed, and F107–Zn131 parted"}, {"state": "the leaving gas", "is": "a molecule of AlC₄H₁₀F", "lengths_Å": {"Al145–F139": 1.66}, "bonded_neighbours_Å": {"F139": "Al145 1.66", "Al145": "F139 1.66, C153 1.95, C160 1.95"}, "bader_charges_e": {"F139": -0.89, "Al145": 2.39}, "homo_lumo_gap_eV": {"r²SCAN+rVV10": 5.49, "HSE06-D3(BJ)": 6.04}}]}, "structures": {"about": "Positions in Å of the reacting groups and the atoms that hold them, with the vacuum along +z. The minima and saddles are r²SCAN+rVV10's. The slab is periodic in its plane, so two bonded atoms may be printed a cell apart.", "the path's start": "F107 -1.29 4.36 15.89; O117 0.59 7.19 16.44; O120 -2.88 1.60 16.20; O128 0.22 1.78 16.99; Zn131 -0.09 6.47 18.19; Zn136 -1.48 2.50 17.38; F139 -1.03 4.13 18.41; F141 -2.32 1.39 18.77; F144 1.52 7.08 19.02; Al145 -1.30 4.77 20.05; C146 -1.61 6.93 19.44; C147 -1.35 7.33 20.91; H148 -2.63 6.56 19.29; H149 -1.64 7.88 18.90; H150 -0.34 7.73 21.02; H151 -1.44 6.51 21.63; H152 -2.07 8.08 21.21; C153 0.42 4.52 20.96; C154 1.30 3.44 20.30; H155 0.22 4.25 22.00; H156 0.99 5.46 21.01; H157 1.58 3.72 19.29; H158 0.79 2.48 20.23; H159 2.23 3.27 20.85; C160 -3.11 4.24 20.57; C161 -3.98 5.17 21.42; H162 -3.02 3.26 21.07; H163 -3.63 4.02 19.63; H164 -3.54 5.36 22.40; H165 -4.98 4.74 21.59; H166 -4.13 6.14 20.95", "the saddle": "F107 -1.28 4.33 15.91; O117 0.62 7.23 16.44; O120 -2.91 1.59 16.17; O128 0.23 1.78 16.98; Zn131 -0.14 6.60 18.22; Zn136 -1.50 2.47 17.29; F139 -1.32 4.03 18.46; F141 -2.33 1.39 18.75; F144 1.56 7.01 19.02; Al145 -1.62 4.17 20.17; C146 -1.66 6.83 19.44; C147 -1.30 7.08 20.91; H148 -2.49 6.12 19.32; H149 -2.10 7.76 19.07; H150 -0.51 7.83 20.99; H151 -0.91 6.20 21.44; H152 -2.17 7.44 21.47; C153 0.10 3.86 21.02; C154 0.72 2.53 20.53; H155 0.01 3.85 22.11; H156 0.78 4.68 20.78; H157 0.88 2.53 19.45; H158 0.09 1.67 20.75; H159 1.70 2.35 20.99; C160 -3.49 3.95 20.65; C161 -4.30 5.12 21.24; H162 -3.53 3.10 21.35; H163 -3.99 3.59 19.74; H164 -3.86 5.48 22.18; H165 -5.33 4.82 21.45; H166 -4.34 5.97 20.56", "the path's end": "F107 -1.27 4.33 16.02; O117 0.63 7.23 16.36; O120 -2.91 1.61 16.23; O128 0.20 1.79 16.98; Zn131 -0.18 6.39 18.02; Zn136 -1.48 2.57 17.19; F139 -1.90 3.30 18.89; F141 -2.25 0.79 18.89; F144 1.44 6.89 18.96; Al145 -2.41 2.10 20.11; C146 -1.72 6.23 19.19; C147 -1.25 5.81 20.58; H148 -2.51 5.58 18.82; H149 -2.13 7.25 19.22; H150 -0.49 6.49 20.97; H151 -0.82 4.80 20.58; H152 -2.09 5.81 21.28; C153 -0.93 1.87 21.36; C154 0.43 1.83 20.64; H155 -1.07 0.94 21.92; H156 -0.93 2.66 22.12; H157 0.64 2.76 20.11; H158 0.47 1.03 19.89; H159 1.26 1.66 21.33; C160 -4.32 2.44 20.40; C161 -4.59 3.87 20.89; H162 -4.75 1.72 21.10; H163 -4.87 2.27 19.46; H164 -4.09 4.07 21.83; H165 -5.66 4.06 21.03; H166 -4.23 4.61 20.17", "the deeper bound state": "F107 -1.37 4.27 15.87; Zn114 0.12 0.03 16.29; O117 0.60 7.07 16.33; O120 -2.90 1.69 16.26; F122 1.98 4.47 16.97; O128 0.19 1.79 16.98; Zn129 1.20 -2.53 17.62; Zn131 0.20 5.74 17.75; Zn136 -1.48 2.55 17.30; F139 -0.03 -0.93 18.38; F141 -2.06 0.82 18.72; F144 1.17 6.96 18.95; Al145 -1.02 -0.32 19.73; C146 -0.89 4.41 18.72; C147 -1.21 4.79 20.17; H148 -0.26 3.50 18.73; H149 -1.87 4.26 18.21; H150 -1.81 5.70 20.21; H151 -0.29 4.98 20.72; H152 -1.76 4.00 20.69; C153 0.02 0.86 20.89; C154 1.39 1.27 20.32; H155 0.16 0.39 21.86; H156 -0.57 1.76 21.10; H157 2.04 0.40 20.21; H158 1.93 1.98 20.96; H159 1.30 1.73 19.33; C160 -2.14 -1.82 20.28; C161 -3.30 -1.50 21.23; H162 -1.46 -2.55 20.75; H163 -2.52 -2.35 19.39; H164 -4.01 -0.80 20.78; H165 -2.93 -1.04 22.16; H166 -3.86 -2.39 21.51"}, "notes_on_the_results": {"doubts": ["The path's start lies 0.50 eV above the adsorbed complex. No path up to it was converged, so a higher saddle may lie there.", "In the path's end the gap has closed, or nearly, so electrons have probably moved in a way that this functional and cell describe poorly.", "DFT also followed a path whose top lies 0.14 eV lower. It was passed over for a side reaction or for its product, so there may be an easier way.", "In the adsorbed complex, from which the barrier counts, the gas is bonded to Zn133 and F144 and not to the reacting site. In r²SCAN+rVV10 0.50 eV of that value is its move from there to the path's start.", "This path leaves the surface 0.37 eV above its lowest form, so its reaction energy, and any rise to its products, overstate what the exchange has to cost once the metal atom can move."]}, "run_times": ["search for a molecule's low forms with the learned potential OrbMol-v2, 2 runs (16 to 22 atoms): 86 to 101 s each on 8 vCPUs (AMD EPYC).", "search for the step's paths with the learned potential PET-MAD and D3(BJ) (166 atoms): 7,520 s on 16 vCPUs (AMD EPYC).", "r²SCAN+rVV10 relaxation, with the learned potential PET-MAD choosing the steps, 18 runs (144 to 166 atoms): 44 to 1,671 s each on 16 vCPUs (AMD EPYC, AMD EPYC 9755, Intel Xeon, Intel Xeon 6975P-C).", "r²SCAN+rVV10 single point, with a search for lower electronic states, 21 runs (144 to 166 atoms): 90 to 1,038 s each on 16 vCPUs (AMD EPYC, AMD EPYC 9755, Intel Xeon).", "r²SCAN+rVV10 relaxation of a molecule in the DFT code, with the learned potential PET-MAD choosing the steps, 3 runs (16 to 22 atoms): 40 to 105 s each on 8 vCPUs (AMD EPYC, Intel Xeon).", "r²SCAN+rVV10 single point of a molecule in the DFT code, with a search for lower electronic states, 5 runs (16 to 22 atoms): 48 to 125 s each on 8 vCPUs (AMD EPYC, Intel Xeon).", "r²SCAN+rVV10 search for saddles and their ends in the DFT code, with the learned potential PET-MAD choosing the steps (166 atoms): 24,257 s on 16 vCPUs (Intel Xeon).", "rev-vdW-DF2 single point of a molecule in the DFT code, with a search for lower electronic states, 4 runs (16 to 22 atoms): 55 to 99 s each on 8 vCPUs (AMD EPYC, Intel Xeon).", "RPBE single point of a molecule in the DFT code, with a search for lower electronic states, 4 runs (16 to 22 atoms): 22 to 29 s each on 8 vCPUs (AMD EPYC, Intel Xeon).", "HSE06-D3(BJ) single point of a molecule in the DFT code, with a search for lower electronic states (22 atoms): 39 s on 16 vCPUs (AMD EPYC).", "HSE06-D3(BJ) single point of a molecule in the DFT code, with a search for lower electronic states (16 atoms): 125 s on 8 vCPUs (Intel Xeon).", "rev-vdW-DF2 single point, with a search for lower electronic states, 6 runs (144 to 166 atoms): 48 to 140 s each on 16 vCPUs (AMD EPYC, Intel Xeon, Intel Xeon 6975P-C).", "RPBE single point, with a search for lower electronic states, 6 runs (144 to 166 atoms): 33 to 129 s each on 16 vCPUs (AMD EPYC, AMD EPYC 9755, Intel Xeon).", "HSE06-D3(BJ) single point, with a search for lower electronic states, 5 runs (144 to 166 atoms): 15 to 29 s each on one H100.", "rev-vdW-DF2 single points on 4 structures in the DFT code, with a search for lower electronic states (166 atoms): 824 s on 16 vCPUs (Intel Xeon).", "RPBE single points on 4 structures in the DFT code, with a search for lower electronic states (166 atoms): 580 s on 16 vCPUs (AMD EPYC).", "HSE06-D3(BJ) single points on 4 structures in the DFT code, with a search for lower electronic states (166 atoms): 86 s on one H100.", "r²SCAN+rVV10 force constants by finite differences in the DFT code, 6 runs (144 to 166 atoms): 868 to 2,965 s each on 16 vCPUs (AMD EPYC, AMD EPYC 9755, Intel Xeon).", "r²SCAN+rVV10 force constants by finite differences in the DFT code, 2 runs (16 to 22 atoms): 202 to 989 s each on 8 vCPUs (Intel Xeon).", "search for bound states with the learned potential PET-MAD and D3(BJ) (166 atoms): 401 s on 16 vCPUs (AMD EPYC).", "search for low forms with the learned potential PET-MAD and D3(BJ), 4 runs (141 to 150 atoms): 967 to 4,819 s each on 16 vCPUs (AMD EPYC, Intel Xeon).", "search for low forms with the learned potential PET-MAD and D3(BJ) (144 atoms): 1,918 s on 32 vCPUs (AMD EPYC).", "HSE06-D3(BJ) single point, with a search for lower electronic states (144 atoms): 15 s on one H200.", "ωB97M-V single point, with a search for lower electronic states (144 atoms): 29 s on one H200.", "r²SCAN+rVV10 relaxation of a molecule in the DFT code, with the learned potential OrbMol-v2 choosing the steps, 2 runs (16 to 22 atoms): 45 to 56 s each on 16 vCPUs (AMD EPYC).", "HSE06-D3(BJ) single point of a molecule in the DFT code, with a search for lower electronic states, 2 runs (16 to 22 atoms): 11 to 19 s each on one H200.", "ωB97M-V single point of a molecule in the DFT code, with a search for lower electronic states, 2 runs (16 to 22 atoms): 24 to 29 s each on one H200."]}